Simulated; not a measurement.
{"formula": "V4Ru5Si", "space_group": "P4/mmm", "property": "magnetic ordering temperature, exchange couplings and magnons", "method": {"name": "r²SCAN linear response, with a classical Monte Carlo", "program": "The DFT code and UppASD 6.0.2"}, "notes": ["The spins are turned slightly, with all the electrons free to relax, and the energy is mapped on E = −Σ J e·e over pairs of unit vectors, so a positive J favours parallel spins.", "The model leaves out anisotropy, which can hold a collinear order against a small gain.", "The Curie–Weiss temperature is much rougher than an ordering temperature, and can have the wrong sign where couplings compete.", "A coupling's neighbours are the number of such pairs that an atom of its first site has, on average.", "An element's sites are numbered as they come in the structure.", "The remaining notes are on the crystal's structure and ground state.", "r²SCAN can give a metal moments that are too large, or that the real one lacks, and can choose the wrong order."], "caution": "Some of these results are doubtful; see the notes after them.", "structure": {"cell": {"a": 2.969, "c": 14.987}, "sites": [["V", "2g", 0, 0, 0.1006], ["V", "2g", 0, 0, 0.3024], ["Ru", "1c", 0.5, 0.5, 0], ["Ru", "2h", 0.5, 0.5, 0.2], ["Ru", "2h", 0.5, 0.5, 0.4063], ["Si", "1b", 0, 0, 0.5]], "relaxed_in": "r²SCAN", "starting_structure": "a calculated one from the Alexandria database"}, "values": {"curie_temperature_K": null, "mean_field_temperature_K": 417, "curie_weiss_temperature_K": 394, "model_keeps_the_order": false, "magnon_bandwidth_meV": null, "mean_spins_with_what_they_induce_μB": {"V1": 0.71, "V2": 0.95}, "chief_couplings": [{"pair": "V1–V1", "distance_Å": 2.97, "neighbours": 4, "J_meV": 15.4}, {"pair": "V1–V1", "distance_Å": 3.02, "neighbours": 1, "J_meV": 12.3}, {"pair": "V1–V1", "distance_Å": 4.2, "neighbours": 4, "J_meV": -1.9}, {"pair": "V1–V1", "distance_Å": 4.23, "neighbours": 4, "J_meV": -2.7}, {"pair": "V1–V1", "distance_Å": 5.17, "neighbours": 4, "J_meV": 4.2}, {"pair": "V2–V2", "distance_Å": 2.97, "neighbours": 4, "J_meV": 28.5}, {"pair": "V2–V2", "distance_Å": 4.2, "neighbours": 4, "J_meV": -2.4}, {"pair": "V2–V2", "distance_Å": 5.93, "neighbours": 4, "J_meV": -3.2}, {"pair": "V2–V2", "distance_Å": 5.93, "neighbours": 1, "J_meV": 1.7}, {"pair": "V1–V2", "distance_Å": 3.02, "neighbours": 1, "J_meV": 7.9}, {"pair": "V1–V2", "distance_Å": 4.24, "neighbours": 4, "J_meV": -3.9}]}, "ground_state": {"method": "r²SCAN", "program": "dft", "energy_above_hull_meV_per_atom": 55, "magnetic_order": "ferromagnetic", "kind_of_order_is_decided_in_this_method": false}, "notes_on_the_results": {"notes": ["In this calculation it is a metal. The moment on Ru1 (0.13 μB) counts as induced, and not as a spin. Induced moments are by Hirshfeld's partitioning.", "All of one atom's couplings add up to: V1 +98.2, V2 +105 meV. The model fades them out between 12 and 24 Å, and each sum is of the faded ones, though the chief couplings are given whole.", "Cooled in UppASD, the model ends in a spiral or canted state, 0.13 meV per spin below this order. That gain is 0.3% of the cooled state's energy. In that state the V1–V2 pairs at 4.24 Å that are parallel in this order have a mean cosine of +0.75, and the V2–V2 pairs at 11.23 Å that are parallel in this order have a mean cosine of +0.41.", "In a classical Monte Carlo (UppASD) the cooled state orders at 274 K, against 417 K in mean field. Since that state isn't the collinear order that was calculated, only the mean-field figure, which is nearly the same for both, is given as a value. Moments this small change their size as they turn, which the model leaves out, so the temperatures may be wrong by a factor of two or more.", "The response is on a k-mesh of 648 points, with a smearing of 0.1 eV.", "A metal's distant couplings converge slowly. In our test on 142 metals of up to 16 atoms, by the force theorem, a k-mesh 1.5 times as fine, with the couplings faded out by 36 Å, changed the mean-field temperature by a median 1%. It changed those stiffnesses and magnon speeds that we would give as values by a median 3%, and one in ten by over 14%, and it reversed the order's stability against small turns in 9 of the metals.", "The remaining notes are on the crystal's structure and ground state.", "The magnetic order is undecided, since the lowest states are too close to rank with confidence."]}, "run_times": {"this_property": ["r²SCAN single point (10 atoms, 128 k-points, spin-polarised, light settings): 9 s on 4 vCPUs (AMD EPYC).", "r²SCAN single point with exchange couplings (10 atoms, 648 k-points, spin-polarised): 11 min on 8 vCPUs (Intel Xeon).", "UppASD, classical Heisenberg Monte Carlo temperature scan with the model's ground state (4 spins and 3,460 couplings per cell, supercells of some thousands of spins): 16 min on 4 vCPUs (AMD EPYC).", "Together these used 2.5 vCPU-hours."]}}